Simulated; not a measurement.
{"material": "an amorphous solid of 6.6% La₂O₃, 3.5% Nb₂O₅, 19.4% B₂O₃, 8.1% SiO₂, 62.4% MgO by moles", "nominal_atomic_percent": {"B": 12.8, "La": 4.37, "Mg": 20.53, "Nb": 2.29, "O": 57.34, "Si": 2.67}, "how_its_cells_were_made": "The learned potential PET-MAD-S 1.6 cooled 6 melts of about 102 atoms (starting temperature 2700 to 3300 K) at 74 to 91 K/ps, with its pressure corrected to DFT's, to 45% of their starting temperature, and then to 300 K in a few ps. VASP, in r²SCAN+rVV10 without spin, then relaxed each glass's atoms and volume at 0 K. Springs kept the hot anions from pairing. So fast a quench leaves more disorder than a real glass has, and the composition may really crystallise or unmix.", "cell": "Number 1 of 6. One cell's values scatter about the glass's.", "atoms_in_the_cell": {"B": 13, "La": 5, "Mg": 21, "Nb": 2, "O": 59, "Si": 3}, "structure": {"method": "A learned potential's quench, last relaxed in r²SCAN+rVV10 by our DFT code.", "cubic_cell_side_angstrom": 10.599, "positions_angstrom": {"B": [[9.24, 6.25, 0.82], [2.04, 2.56, 6.9], [9.99, 7.39, 4.99], [6.3, 5.32, 5.13], [7.08, 2.1, 5.97], [2.71, 4.02, 3.47], [2.06, 5.16, 0.55], [2.52, 5.78, 8.68], [2.87, 7.27, 1.81], [2.08, 0.85, 0.47], [9.88, 0.03, 2.26], [3.13, 9.78, 7.61], [6.78, 6.75, 1.32]], "La": [[7.67, 3.17, 2.81], [5.16, 7.61, 6.96], [8.25, 10.33, 4.93], [4.98, 9.6, 0.59], [9.84, 4.07, 5.82]], "Mg": [[4.74, 5.53, 1.93], [3.06, 2.95, 9.39], [8.06, 6.45, 3.62], [1.51, 7.28, 7.13], [2.53, 7.16, 4.25], [0.44, 2.87, 1.71], [1.57, 9.44, 2.13], [8.31, 9.01, 1.43], [5.58, 8.01, 3.6], [0.61, 1.8, 4.17], [2.16, 8.74, 9.71], [4.84, 2.8, 5.58], [0.39, 1.27, 9.27], [5.29, 0.5, 7.88], [0.29, 4.77, 8.94], [5.49, 5.44, 9.56], [8.08, 1.64, 8.14], [3.26, 5.06, 6.31], [0.54, 5.68, 2.95], [3.82, 2.11, 2.4], [1.1, 9.74, 5.7]], "Nb": [[8.4, 6.49, 8.93], [4.16, 10.31, 4.5]], "O": [[1.64, 5.25, 7.51], [9.57, 3.09, 8.93], [2.46, 9.53, 4.22], [6.66, 1.93, 4.69], [9.93, 5.89, 10.28], [8.41, 2.07, 6.28], [6.28, 6.68, 4.88], [5.65, 6.82, 0.46], [4.84, 1.14, 9.67], [0.31, 0.93, 2.35], [7.09, 10.27, 7.87], [0.5, 7.9, 5.59], [5.64, 9.29, 5.26], [2.13, 4.72, 9.8], [9.48, 5.69, 7.7], [7.36, 9.68, 10.45], [9.43, 6.04, 2.11], [3.03, 0.54, 1.42], [6.77, 5.49, 2.09], [2.95, 8.45, 0.95], [8.85, 8.07, 4.69], [8.1, 7.0, 0.43], [8.55, 0.26, 2.61], [9.3, 0.33, 8.98], [3.76, 10.55, 6.65], [4.01, 4.04, 2.97], [7.6, 4.75, 9.78], [2.18, 5.06, 4.22], [4.97, 9.86, 2.89], [1.77, 2.08, 8.15], [3.94, 9.33, 8.65], [9.13, 3.16, 0.92], [3.3, 3.09, 6.71], [3.91, 5.75, 8.35], [10.19, 9.37, 1.79], [8.82, 8.34, 8.65], [1.83, 9.38, 7.52], [1.6, 7.35, 2.54], [4.83, 3.67, 10.18], [6.98, 7.87, 2.29], [5.7, 2.0, 1.47], [1.13, 4.68, 1.36], [1.07, 2.58, 5.93], [6.66, 6.5, 8.27], [7.22, 2.29, 9.86], [3.2, 7.1, 6.04], [4.03, 1.51, 4.32], [9.84, 3.24, 3.67], [10.34, 0.23, 5.02], [10.02, 6.07, 4.59], [7.48, 4.68, 4.77], [3.04, 6.04, 0.95], [1.48, 10.48, 10.3], [1.71, 2.15, 0.2], [3.98, 7.18, 2.83], [2.01, 2.87, 3.15], [6.15, 2.09, 6.99], [1.91, 7.02, 9.02], [5.23, 4.73, 5.71]], "Si": [[8.46, 3.41, 10.09], [8.15, 9.78, 9.04], [5.65, 2.3, 10.48]]}}, "density": {"method": "The volume that VASP's r²SCAN+rVV10 gave after the learned potential's quench.", "known_error": "It was 4% from the measured density (root mean square) in 45 oxide glasses and dense films.", "g_per_cm3": 3.57}, "thermal_conductivity": {"method": "Calculated by the harmonic theory of Allen and Feldman, in r²SCAN+rVV10 without spin, by our plane-wave PAW DFT code. That relaxed the cell's atoms again at its volume, to 0.003 eV/Å, and found its force constants by perturbation theory, at 500 eV and Γ. They were interpolated to 4×4×4 wavevectors, with the long-ranged forces of the Born charges. A mode's diffusivity sums its couplings to the others by the heat flux, and we gave that sum's delta function a Gaussian's standard deviation of 1.3 meV, which is four spacings of the lower half of the modes. The modes have Bose–Einstein statistics, and the structure is frozen at every temperature. Anharmonicity, the long free paths of sound waves, any electrons' heat and a film's interfaces are left out.", "known_error": "It usually reads low, and it failed its check on films. For about 55 bulk oxide glasses at room temperature, it gave a median 0.8 of the measured value, and 0.65 to 1.1 for eight in ten. About a quarter of those were measured as diffusivities, which we multiplied by our own heat capacities. For 19 oxide and nitride films the median was 0.8 too, but that range was 0.5 to 1.6, and it predicted the changes between one laboratory's films no better than assuming none. In–Zn and In–Ga–Zn oxides read 0.45 to 0.75, and no oxide of Hf or Zr could be checked. Other temperatures are nearly unchecked, and the cold values can be much lower still, as Si₃N₄'s was at 100 K.", "at_300_k_w_per_m_k": 0.865, "along_x_y_and_z_at_300_k_w_per_m_k": [0.874, 0.866, 0.857], "by_temperature_w_per_m_k": {"100 K": 0.438, "150 K": 0.618, "200 K": 0.735, "250 K": 0.812, "300 K": 0.865, "400 K": 0.933, "500 K": 0.972, "600 K": 0.997}}, "dielectric_response": {"method": "Perturbation theory in r²SCAN+rVV10 by our DFT code, on a shifted 2×2×2 mesh, with the ions' part from the harmonic modes at Γ. One soft mode can dominate that part in a cell.", "known_error": "These weren't themselves checked against measurements. In 356 oxide cells both constants were a median 2% above those of a method in VASP, whose static constant erred by about 25% against measured oxides. That one was 1.6 to 1.8 times too high for five of nine films with much La or Zr, and only 0.4 to 0.6 of the four highest measured constants, those of Nb₂O₅, SrTa₂O₆, LaLuO₃ and a bismuth borate.", "electronic_dielectric_constant": 2.99, "static_dielectric_constant": 11.8, "mean_born_charges_e": {"B": 2.11, "La": 4.0, "Mg": 2.05, "Nb": 4.79, "O": -1.86, "Si": 3.11}}, "run_times": ["r²SCAN+rVV10 relaxation, perturbation theory with a field and Allen–Feldman sums in our DFT code (103 atoms): 498 s on 16 vCPUs (AMD EPYC)."]}